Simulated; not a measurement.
{"formula": "Co2MnSi", "space_group": "Fm-3m", "property": "relaxed structure and ground state", "method": {"name": "MS2", "program": "VASP 6.6.1", "in_general": "The crystal is relaxed with density functional theory in VASP, a plane-wave PAW code, using MS2, a meta-GGA functional, with spin. DFT starts from a learned potential's guess (PET-MAD or PET-OMat) where that lies near the starting structure, and from the starting structure too where the guess goes far. A few collinear magnetic orders are tried wherever a moment survives, and the relaxation keeps the starting symmetry unless such an order lowers it. All this is at 0 K, for perfectly ordered crystals, without zero-point energy, spin–orbit coupling, a Hubbard U or long-range dispersion forces. VASP gives the energies, forces and stresses, and our own optimiser moves the atoms and the cell, with the stress corrected for the finite cutoff. In our tests, runs on one structure settled in states up to 0.17 eV per atom apart, and volumes were up to 8% too small.", "caveats": ["In our tests on magnetic metals, MS2's runs in VASP on one structure settled in states up to 0.17 eV per atom apart."]}, "values": {"volume_Å3_per_atom": 10.86, "density_g_per_cm3": 7.68, "formation_energy_eV_per_atom": -0.474, "band_gap_eV": 0.0, "magnetic_order": "ferromagnetic", "net_spin_moment_μB_per_formula_unit": 5.0, "largest_atomic_spin_moment_μB": 2.89}, "structure": {"cell": {"a": 5.58}, "sites": [["Co", "8c", 0.25, 0.25, 0.25], ["Mn", "4a", 0, 0, 0], ["Si", "4b", 0.5, 0.5, 0.5]], "relaxed_in": "MS2", "starting_structure": "a calculated one from the Materials Project", "before_relaxation": {"space_group": "Fm-3m", "cell": {"a": 5.585}, "sites": [["Co", "8c", 0.25, 0.25, 0.25], ["Mn", "4a", 0, 0, 0], ["Si", "4b", 0.5, 0.5, 0.5]]}}, "notes_on_the_results": {"notes": ["Relaxed Co₂MnSi: space group Fm-3m, 4 atoms in the primitive cell, 10.86 Å³ per atom, 7.68 g/cm³", "Neighbours: Co has 4 Si at 2.42 Å, 4 Mn at 2.42 Å and 6 Co at 2.79 Å. Mn has 8 Co at 2.42 Å and 6 Si at 2.79 Å. Si has 8 Co at 2.42 Å and 6 Mn at 2.79 Å. The shortest Mn–Mn distance is 3.95 Å and Si–Si 3.95 Å.", "Formation energy: −0.474 eV per atom, from ferromagnetic fcc Co (space group Fm-3m, not its usual form), antiferromagnetic distorted δ-Mn (space group I4/mmm, not its usual form) and Si (space group Fd-3m).", "Magnetism: ferromagnetic, with a net moment of 5.00 μB per formula unit (μ₀M = 1.342 T). The moments within atomic spheres, whose radii are about 0.4 of each atom's shortest bond and so grow with it, are Co 1.09, Mn 2.89, Si −0.05 μB.", "This is the lowest state found from nine collinear starts. On the structure relaxed from parallel spins, rougher runs with fewer k-points give the states these energies in meV per Co or Mn atom, by the share of pairs that are opposed: parallel, 0; 1/4 of Co–Mn at 2.42 Å and 1/3 of Co–Co at 2.79 Å, +149; 1/4 of Co–Mn at 2.42 Å and half of Co–Co at 2.79 Å, +178; Co opposed to Mn (all of Co–Mn at 2.42 Å and none of Co–Co at 2.79 Å) (0.7 μB on Mn), +241. With each relaxed and with the full k-points, the best other state of short period lies 173 meV per Co or Mn atom higher. An order that turns over less often, as with two layers up and two down, or unevenly, as with one spin in four, lies closer to parallel spins, at +149 meV per Co or Mn atom in the rougher runs, but isn't counted as the best other state. The list leaves out further states, from +225 up.", "Band gap (MS2): none, so it is a metal. The density of states at the Fermi level, averaged over about 0.1 eV, is 0.34 per eV per atom. Its spin polarisation is 100%, in favour of the majority spin. It is a half-metal: the minority spin has a gap of 1.75 eV, with the Fermi level 0.68 eV above the gap's lower edge."]}, "run_times": {"this_calculation": ["VASP, MS2 single point, 9 runs (light settings): from 57 s (4 atoms, 5×5×5 k-mesh, spin-polarised) to 45 min (8 atoms, 256 k-points, spin-polarised) on 4 vCPUs (AMD EPYC), summing to 1.9 h.", "VASP, MS2 single point, 2 runs (spin-polarised): 7.5 min (8 atoms, 500 k-points) and 15 min (16 atoms, 128 k-points, light settings) on 16 vCPUs (AMD EPYC).", "The learned potential PET-OMat, finite-difference Hessian to precondition DFT's relaxation, 4 runs: from 12 s (8 atoms) to 15 s (4 atoms) on 4 vCPUs (AMD EPYC), summing to 54 s.", "VASP, MS2 relaxation, 4 runs (spin-polarised): from 4.9 min (4 atoms, 432 k-points, 3 steps) to 32 min (8 atoms, 216 k-points, 4 steps) on 16 vCPUs, summing to 54 min.", "VASP, MS2 single point with band energies (4 atoms, 14×14×14 k-mesh, bands at 114 k-points, spin-polarised): 7.4 min on 16 vCPUs (Intel Xeon).", "Together these used 30 vCPU-hours."]}}